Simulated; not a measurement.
{"formula": "In8Te12S3", "space_group": "C2/c", "property": "electric field gradients and quadrupole couplings", "method": {"name": "r²SCAN+rVV10", "program": "dft", "known_error": "In our tests on 74 crystals, 83 quadrupole couplings of various elements lay typically 10% from the measured ones, and within 25% four times in five, though small ones can be far off."}, "notes": ["The gradients are for atoms at rest. Vzz is the tensor's principal value of largest size. A coupling is the size of eQVzz/h, for the isotope's tabulated quadrupole moment Q (Stone, IAEA, INDC(NDS)-0833, 2021). A site's number counts its element's sites in the structure's order.", "Spin–orbit coupling is left out, which can move the gradients at and beside In and Te. In our tests it moved some heavy elements' by next to nothing, and Bi's in Bi₂Se₃ by over half.", "The remaining notes are on the crystal's structure and ground state.", "The gap in r²SCAN+rVV10 is typically 20 to 30% too narrow, by our tests."], "caution": "Some of these results are doubtful; see the notes after them.", "values": {"sites": {"In1": {"Vzz_1e21_V_per_m2": -6.33, "asymmetry": 0.82, "Vzz_axis": "at 38° to its shortest bond (to S)", "isotope": "115In", "quadrupole_coupling_size_MHz": 118, "highest_NQR_line_MHz": 18.6}, "In2": {"Vzz_1e21_V_per_m2": -5.03, "asymmetry": 0.79, "Vzz_axis": "at 61° to its shortest bond (to S)", "isotope": "115In", "quadrupole_coupling_size_MHz": 93.8, "highest_NQR_line_MHz": 14.8}, "In3": {"Vzz_1e21_V_per_m2": -9.05, "asymmetry": 0.93, "Vzz_axis": "at 88° to its shortest bond (to S)", "isotope": "115In", "quadrupole_coupling_size_MHz": 169, "highest_NQR_line_MHz": 26.1}, "In4": {"Vzz_1e21_V_per_m2": 5.69, "asymmetry": 0.73, "Vzz_axis": "at 45° to its shortest bond (to S)", "isotope": "115In", "quadrupole_coupling_size_MHz": 106, "highest_NQR_line_MHz": 16.9}, "Te1": {"Vzz_1e21_V_per_m2": 42.6, "asymmetry": 0.21}, "Te2": {"Vzz_1e21_V_per_m2": -34.9, "asymmetry": 0.14}, "Te3": {"Vzz_1e21_V_per_m2": 40.9, "asymmetry": 0.59}, "Te4": {"Vzz_1e21_V_per_m2": -30.2, "asymmetry": 0.35}, "Te5": {"Vzz_1e21_V_per_m2": -34.3, "asymmetry": 0.25}, "Te6": {"Vzz_1e21_V_per_m2": 42.7, "asymmetry": 0.12}, "S1": {"Vzz_1e21_V_per_m2": -10.7, "asymmetry": 0.51, "isotope": "33S", "quadrupole_coupling_size_MHz": 18.0, "highest_NQR_line_MHz": 9.38}, "S2": {"Vzz_1e21_V_per_m2": -6.4, "asymmetry": 0.35, "isotope": "33S", "quadrupole_coupling_size_MHz": 10.7, "highest_NQR_line_MHz": 5.48}}}, "structure": {"cell": {"a": 14.423, "b": 14.45, "c": 14.266, "beta": 91.04}, "sites": [["In", "8f", 0.099, 0.1409, 0.3449], ["In", "8f", 0.1352, 0.4075, 0.4133], ["In", "8f", 0.1405, 0.3799, 0.1063], ["In", "8f", 0.1703, 0.0995, 0.0945], ["Te", "8f", 0.0007, 0.1009, 0.9883], ["Te", "8f", 0.0043, 0.3427, 0.9742], ["Te", "8f", 0.1008, 0.4885, 0.7489], ["Te", "8f", 0.1493, 0.0163, 0.7478], ["Te", "8f", 0.2263, 0.2489, 0.8471], ["Te", "8f", 0.2433, 0.2474, 0.6034], ["S", "4e", 0, 0.2477, 0.25], ["S", "8f", 0.2402, 0.4987, 0.0172]], "relaxed_in": "r²SCAN+rVV10", "starting_structure": "a calculated one from the Open Quantum Materials Database"}, "ground_state": {"method": "r²SCAN+rVV10", "program": "dft", "energy_above_hull_meV_per_atom": 0, "magnetic_order": "none"}, "notes_on_the_results": {"notes": ["By Löwdin's projections, In1's p orbital along the axis of Vzz holds 0.57 electrons, and the two across it 0.55 each on average; In3's p orbital along the axis of Vzz holds 0.61 electrons, and the two across it 0.54 each on average; In4's p orbital along the axis of Vzz holds 0.52 electrons, and the two across it 0.59 each on average. These counts move charge from anions to cations, so they compare only between sites with like neighbours, and to about 0.03 electron. In our tests an imbalance of under 0.2 electron followed the gradient poorly.", "Where the asymmetry is near 1, Vzz's sign and axis say little."]}, "run_times": {"this_property": ["r²SCAN+rVV10 single point with electric field gradients (46 atoms, 30 k-points): 56 s on 16 vCPUs (AMD EPYC).", "r²SCAN+rVV10 single point (46 atoms, 30 k-points): 1.9 min on 16 vCPUs (AMD EPYC).", "Together these used 46 vCPU-minutes."]}}